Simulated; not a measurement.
{"formula": "CdZn3Se4", "space_group": "Amm2", "property": "point defect", "of": {"defect": "Cd on Zn's site", "site": ["Zn", "2a", 0, 0, 0.4969]}, "method": {"name": "HSE06 supercell at one k-point, with the atoms held where r²SCAN+rVV10 left them after a search in PBEsol, and corrected for its size", "program": "VASP 6.6.1, with our DFT code for the band gap and the permittivities, and pydefect 0.10.1 for the correction"}, "notes": ["Charges from +2 to −2 were calculated, in a supercell of 48 atoms whose images lie 10.8 Å apart. There, at one mean-value k-point, away from Γ, VASP relaxed 17 defect structures with PBEsol, and then, with r²SCAN+rVV10, the best at each charge that the defect held. A relaxation stops, often at its first step in the second functional, once it is predicted to gain under 4 meV more in the first or 8 meV in the second, and that gain is counted. One that runs out of steps may have up to 50 meV left. The size correction (after Kumagai and Oba) uses a static permittivity of 9.6 to 9.7 by axis. Of two sites it is on the one that is lowest at a charge of 0, by 0.09 eV in PBEsol. Its other charges were started only there, and on another site its levels may differ.", "VASP then ran HSE06 on one of the defect's structures and on the perfect cell, with the atoms held. Those are the states that were stable in r²SCAN or might become so, and the hybrid hasn't tested any other charge. The valence-band top is the perfect cell's highest level, moved by r²SCAN's step from its k-point to the true top, and the gap of 2.0 eV is HSE06's by our DFT code.", "An electron that might trap itself beside it wasn't sought. Only the nearest neighbours are listed, so longer bonds may be left out.", "The remaining notes are on the crystal's structure and ground state.", "The gap in r²SCAN+rVV10 is typically 20 to 30% too narrow, by our tests."], "caution": "The crystal's structure or ground state is in some doubt; see the notes after the results.", "values": {"host_band_gap_eV": 2.03, "stable_charges": [0], "transition_levels": []}, "structure": {"cell": {"a": 4.057, "b": 8.147, "c": 11.548}, "sites": [["Cd", "2a", 0, 0, 0], ["Zn", "2a", 0, 0, 0.4969], ["Zn", "4e", 0.5, 0.2486, 0.2477], ["Se", "2b", 0.5, 0, 0.3722], ["Se", "2b", 0.5, 0, 0.8606], ["Se", "4d", 0, 0.2381, 0.6284]], "relaxed_in": "r²SCAN+rVV10", "starting_structure": "a calculated one from the Materials Project"}, "ground_state": {"method": "r²SCAN+rVV10", "program": "our DFT code", "energy_above_hull_meV_per_atom": 19, "magnetic_order": "none"}, "notes_on_the_results": {"notes": ["The defect is neutral at every Fermi level, with no level found in the gap. No positive state was found to be stable in the gap. No negative state was found to be stable in the gap.", "Counting from the valence-band top, the study from r²SCAN+rVV10's energies, in the same gap, has no level in the gap.", "At a charge of 0, it has 4 Se at 2.63 Å, where Zn had 4 Se at 2.48 Å.", "The remaining notes are on the crystal's structure and ground state.", "Another structure of this formula, one from the Materials Project in space group P-43m, lies 6 meV per atom below the crystal."], "on_the_method": {"known_error": "This sort of defect wasn't checked systematically, but donors' levels deeper than 0.1 eV were 0.3 eV from measured ones on average, and anion vacancies' 0.5 eV."}}, "run_times": {"this_property": ["Our DFT code, r²SCAN single point, 2 runs (8 atoms): 9 s (54 k-points) and 20 s (224 k-points) on 4 vCPUs (AMD EPYC).", "Our DFT code, r²SCAN single point with band energies, 2 runs (8 atoms, 54 k-points): 8 s (bands at 4 k-points) and 14 s (bands at 76 k-points) on 4 vCPUs (AMD EPYC).", "Our DFT code, HSE06 single point (8 atoms, 54 k-points): 24 s on 16 vCPUs (AMD EPYC).", "Our DFT code, r²SCAN single point with band energies (8 atoms, 96 k-points, bands at 4 k-points): 11 s on 4 vCPUs (Intel Xeon).", "Our DFT code, r²SCAN DFPT Γ-point phonons, permittivity and Born charges with their ground state (8 atoms, 80 k-points, 539-point k-mesh for the density and further k-points of its own for the field's response): 2.6 min on 16 vCPUs (Intel Xeon).", "pydefect, finite-size charge corrections, 14 runs: 2 to 3 s each on 4 vCPUs, summing to 31 s.", "Its runs, timed or not, include those on the perfect crystal, and the semilocal search for the defect's structures."]}}